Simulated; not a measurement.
{"formula": "NbVNi2", "space_group": "P4/mmm", "property": "relaxed structure and formation energy", "method": {"name": "r²SCAN", "program": "dft", "known_error": "On alloys and other crystals with few anions or none in our tests, it missed measured formation enthalpies by 0.05 eV per atom and volumes by 1.5% on average. Its competing phases and elements may have used any of our builds. Put on one zero, their energies agreed within 0.13 meV per atom in nine of ten, but about one magnetic run in fifty ended in another state."}, "notes": ["A learned potential took the relaxation's first steps, and DFT finished it. No distortion of lower symmetry was looked for, except any that an order of spins or orbitals brings, so the crystal may be unstable against one.", "The hull is built from a list of measured and predicted phases of these elements, in the same method. Most of those were relaxed by a learned potential and then loosely by DFT, which in a few left the potential's cell as it was.", "In our tests the cohesive energies of 22 transition metals missed by 0.4 eV per atom on average, and a compound carries its elements' errors in proportion.", "The states at the Fermi level are averaged over about 0.1 eV.", "The formation energy is relative to bcc Nb, bcc V and ferromagnetic fcc Ni.", "Our list of phases has no other structure of this formula, so none was compared."], "values": {"formation_energy_eV_per_atom": -0.137, "energy_above_hull_meV_per_atom": 89, "cohesive_energy_eV_per_atom": 5.24, "band_gap_eV": 0.0, "states_at_fermi_level_per_eV_per_atom": 0.93, "unenhanced_sommerfeld_coefficient_mJ_per_K2_per_mol_of_atoms": 2.18, "density_g_per_cm3": 8.46, "volume_Å3_per_atom": 12.82, "magnetic_order": "none", "dimensions_of_bonding": 3, "is_polar": false, "nearest_neighbours_Å": {"Nb–V": 2.6, "Ni–Ni": 2.6}, "neighbours": {"Nb": "4 V at 2.60 Å and 8 Ni at 2.64 Å [cuboctahedron]", "V": "4 Nb at 2.60 Å and 8 Ni at 2.64 Å [cuboctahedron]", "Ni": "4 Ni at 2.60 Å, 4 Nb at 2.64 Å and 4 V at 2.64 Å [cuboctahedron]"}, "shortest_distances_of_other_pairs_Å": {"Nb–Nb": 3.68, "V–V": 3.68}, "lowest_mixture_of_other_formulas": [{"formula": "NbNi3", "space_group": "Pmmn", "share_of_atoms": 0.429, "formation_energy_eV_per_atom": -0.281, "structure_is_from": "the Materials Project"}, {"formula": "NbVNi", "space_group": "Ama2", "share_of_atoms": 0.429, "formation_energy_eV_per_atom": -0.189, "structure_is_from": "our own calculations"}, {"formula": "V3Ni", "space_group": "Pm-3n", "share_of_atoms": 0.143, "formation_energy_eV_per_atom": -0.17, "structure_is_from": "the Materials Project"}], "energy_above_that_mixture_meV_per_atom": 89}, "structure": {"cell": {"a": 3.68, "c": 3.788}, "sites": [["Nb", "1a", 0, 0, 0], ["V", "1c", 0.5, 0.5, 0], ["Ni", "2e", 0, 0.5, 0.5]], "relaxed_in": "r²SCAN", "before_relaxation": {"source": "a calculated one from the Alexandria database", "space_group": "P4/mmm", "cell": {"a": 3.727, "c": 3.806}, "sites": [["Nb", "1a", 0, 0, 0], ["V", "1c", 0.5, 0.5, 0], ["Ni", "2e", 0, 0.5, 0.5]]}}, "notes_on_the_results": {"notes": ["Weak moments appear on a coarse mesh of k-points, but not on the finest."]}, "run_times": {"relaxation_and_ground_state": ["The learned potential PET-OMat, first guess at the structure, which DFT may not use (4 atoms): 8 s on 4 vCPUs (AMD EPYC).", "r²SCAN single point, 9 runs: from 6 s (4 atoms, 180 k-points, spin-polarised) to 50 s (8 atoms, 432 k-points, spin-polarised, light settings) on 4 vCPUs, summing to 2.9 min.", "r²SCAN single point, 2 runs (8 atoms, 1,944 k-points, spin-polarised): 16 to 18 s each on 16 vCPUs (AMD EPYC).", "r²SCAN relaxation, 2 runs (4 atoms, 686 k-points, spin-polarised, 6 steps): 15 to 28 s each on 4 vCPUs.", "r²SCAN relaxation, 4 runs: from 9 s (4 atoms, 3,888 k-points, 5 steps) to 17 s (4 atoms, 3,888 k-points, spin-polarised, 4 steps) on 16 vCPUs (AMD EPYC), summing to 49 s.", "r²SCAN single point with band energies (4 atoms, 864 k-points, bands at 370 k-points): 11 s on 4 vCPUs (AMD EPYC).", "Together these used 38 vCPU-minutes."]}}